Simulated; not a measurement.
{"formula": "NiPtCu6", "space_group": "P4/mmm", "property": "orbital make-up of the electronic states", "method": {"name": "r²SCAN, with Löwdin's projections of the states", "program": "our DFT code", "known_error": "In our tests on 61 crystals, our DFT code and VASP agreed within 0.05 eV on a centre and 1 point on a share nine times in ten, but another choice of orbitals often changes a share by 10 to 60% of itself, and typically moves a centre by 0.1 eV, or by 0.3 for an early metal's d and 0.7 for a metal's p."}, "notes": ["Our DFT code projects the states on free atoms' orbitals, made orthogonal by Löwdin's method, and our own script averages over energy, so counts and shares are approximate.", "A shell's centre is the mean energy of the middle 80% of its filled states, over all its element's atoms, and its marks are the means around their 10% and 90% points. Its count includes its share of the bonds, so a formally empty shell has one too.", "Energies are from the Fermi level, and states are counted down to −12 eV. A shell may have gaps between its marks, so its centre is a mean and needn't be a level. Weight in a distant band can pull a mark far out, and the centre too.", "Densities of states are of both spins, and are converged to about 5%, except beside narrow peaks and in dips. Those at the Fermi level are averaged over about 0.1 eV, so beside a steep edge they take in its tail.", "These states are calculated without spin–orbit coupling, which would split Pt 5d."], "caution": "Some of these results are doubtful; see the notes after them.", "values": {"filled_shells": {"Ni 3d": {"electrons_per_atom": 9.0, "centre_eV": -1.2, "lower_mark_eV": -3.4, "upper_mark_eV": -0.4}, "Pt 5d": {"electrons_per_atom": 9.3, "centre_eV": -3.2, "lower_mark_eV": -5.4, "upper_mark_eV": -0.9}, "Cu 3d": {"electrons_per_atom": 9.8, "centre_eV": -2.66, "lower_mark_eV": -4.3, "upper_mark_eV": -1.2}}, "states_at_the_fermi_level_per_eV_per_atom": 0.46, "mean_states_per_eV_per_atom_in_ranges_from_the_fermi_level": {"−1.5 to 0 eV": 1.65, "−0.3 to 0 eV": 0.69, "0 to 0.3 eV": 0.34, "0 to 1.5 eV": 0.25}, "shares_at_the_fermi_level_percent": {"Cu 3d": 32, "Ni 3d": 20, "Pt 5d": 8, "the rest": 40}, "states_at_the_fermi_level_per_eV_per_atom_of_its_element": {"Ni 3d": 0.75, "Pt 5d": 0.29, "Cu 3d": 0.2}}, "structure": {"cell": {"a": 3.632, "c": 7.18}, "sites": [["Ni", "1a", 0, 0, 0], ["Pt", "1b", 0, 0, 0.5], ["Cu", "1c", 0.5, 0.5, 0], ["Cu", "1d", 0.5, 0.5, 0.5], ["Cu", "4i", 0, 0.5, 0.2386]], "relaxed_in": "r²SCAN", "starting_structure": "a calculated one from the Alexandria database"}, "ground_state": {"method": "r²SCAN", "program": "our DFT code", "energy_above_hull_meV_per_atom": 30, "magnetic_order": "none"}, "notes_on_the_results": {"notes": ["Within 1.5 eV of the Fermi level the density of states, per eV and atom and averaged over about 0.1 eV, is highest (2.49) at −0.70 eV. Within 1.5 eV of the Fermi level it is lowest (0.18) at +0.80 eV.", "The rest of the states lies in shells that aren't named, such as most elements' outer s, or in no orbital, as between the atoms. At the Fermi level it is so large that the named shells are a poor description. Most metals' empty p shells aren't projected on, so their neighbours' counts and shares take in part of that weight."]}, "run_times": {"this_property": ["Our DFT code, r²SCAN single point with density of states (8 atoms, 500 k-points, 2,916-point k-mesh for the density of states): 55 s on 4 vCPUs (AMD EPYC)."]}}